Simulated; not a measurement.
{"material": "Re(0001) on Sr-ended SrHfO₃(101) (orthorhombic perovskite structure)", "family": "metal films on oxides and halides", "design": {"metal": "Re(0001)", "substrate": "SrHfO3(101):Sr"}, "interface": "Re(0001) on Sr-ended SrHfO₃(101) (orthorhombic perovskite structure)", "metal_structure": "hcp", "model": "A clean film on a clean face, at 0 K. It is strained to a common cell with at least six of its atoms to a layer, and never to a smaller one or a multiple of that, even where the two lattices match, so it usually meets the face at many different sites. The work of adhesion is the work to part them, or twice the metal's surface energy if that is less. The contact angle follows from it by the Young–Dupré equation.", "method": "r²SCAN+rVV10 with PAW at 450 eV, in the DFT code. The learned potential PET-MAD searched for the face's reconstruction and the film's placing, and DFT relaxed the lowest that it found, with the ceramic's lower half held and the film's outer layers rigid. There is no dipole correction. Each material's crystal and surface energy, and an insulator's band edges, were calculated once beforehand, and aren't among this design's timed runs.", "check_against_measurements": {"summary": "The work of adhesion was compared with published wetting, mostly read at second hand (Harding 1970, Ogino 1973, Li 1992, Gladkikh 2015, and others). Nearly all is of liquid drops, whose works were divided by 0.78, the median ratio of the liquids' measured tensions to the calculated surface energies. On 46 pairs, changes were 0.73 J/m² off, against 0.84 for predicting none, but changes of substrate alone were no better than predicting none, and Fe, Co and Ni on silica came out about 1 J/m² too low. So the least change is supported only for a change of metal. A single contact angle, fitted to all pairs, does better, at 0.60. Pairs that reacted in the laboratory were left out, though some are allowed here, such as Ti on MgO. The angle was not scored, and the height and the barrier are unchecked. Three pairs that were found later, on Y₂O₃ and BaTiO₃, were missed by 0.4 to 0.6 J/m², and leave those figures nearly as they are. Only 16 of the listed crystals were compared, so the rest are unchecked, as are films of Sb, Bi and compounds.", "properties": {"work of adhesion": {"bar": "missed, with an error in a change of 0.73 J/m² where at most 0.45 was allowed, and 73% of signs right where 80% were needed", "least_change_taken_as_resolved": "0.8 J/m²"}}, "failed": {"a work of adhesion's change between two substrates": "an error in a change of 0.68 J/m², against a bar of 0.45 and 0.60 for predicting no change"}}, "warnings": ["This face's ending names its highest atoms, or an ionic crystal's highest cation, which needn't make up its whole outer plane."], "work_of_adhesion_J_per_m2": 1.2, "work_to_part_J_per_m2": 1.2, "work_to_part_before_sides_relax_J_per_m2": 2.45, "work_to_part_by_PET_MAD_J_per_m2": 0.91, "given_back_as_sides_relax_J_per_m2": {"film": 0.77, "ceramic": 0.47}, "contact_angle_degrees": 129, "metal_surface_energy_J_per_m2": 3.21, "ceramic_surface_energy_mean_of_both_faces_J_per_m2": 1.5, "first_layer_above_highest_ceramic_atom_angstrom": 2.63, "first_layer_to_nearest_ceramic_atom": {"Re–O": {"least_angstrom": 1.86, "mean_angstrom": 3.33, "film_atoms": 21, "film_atoms_near_the_least": 3, "near_means_within_angstrom": 0.35}, "Re–Hf": {"least_angstrom": 4.12, "mean_angstrom": 5.23, "film_atoms": 21, "film_atoms_near_the_least": 3, "near_means_within_angstrom": 0.35}, "Re–Sr": {"least_angstrom": 3.18, "mean_angstrom": 3.49, "film_atoms": 21, "film_atoms_near_the_least": 12, "near_means_within_angstrom": 0.35}}, "in_the_top_angstrom_of_a_cell_of_the_bare_face": "4 O and 4 Sr", "area_angstrom2": 132.8, "film_principal_strains": [0.0233, -0.0583], "angle_as_laid_between_film_shortest_in_plane_bond_and_face_shortest_repeat_degrees": 0.0, "k_mesh": [3, 2, 1], "electron_barrier_with_HSE06_edges_eV": 2.51, "ceramic_HSE06_gap_on_its_mesh_eV": 5.88, "barrier_range_over_the_middle_atoms_eV": 0.95, "barrier_definition": "The bulk's HSE06 conduction edge, lined up on the electrostatic potential at the slab's middle atoms, less the slab's r²SCAN+rVV10 Fermi level. The range is the span of those atoms' line-ups. That span is between single sites of a thin, relaxed slab, and isn't the mean's error. In 173 test designs the innermost atoms alone moved the mean by at most about 0.25 eV.", "bulk_HSE06_and_r2SCAN_edges_seconds_on_16_CPUs": 79, "crystals": ["SrHfO₃ is indexed in Pnma, with a = 5.781 Å, b = 8.139 Å, c = 5.754 Å, as DFT relaxed it. It started from the Materials Project's entry mp-3378, which PET-MAD relaxed first."], "structure_relaxed_by_PET_MAD": {"cell_angstrom": [[0.0, 8.139, 0.0], [-16.313, 0.0, 0.0], [0.0, 0.0, 31.287]], "elements": ["O", "O", "O", "O", "O", "O", "O", "O", "Hf", "Hf", "Hf", "Hf", "Hf", "Hf", "Hf", "Hf", "O", "O", "O", "O", "O", "O", "O", "O", "Sr", "Sr", "Sr", "Sr", "O", "O", "O", "O", "O", "O", "O", "O", "Sr", "Sr", "Sr", "Sr", "O", "O", "O", "O", "O", "O", "O", "O", "Hf", "Hf", "Hf", "Hf", "Hf", "Hf", "Hf", "Hf", "O", "O", "O", "O", "O", "O", "O", "O", "Sr", "Sr", "Sr", "Sr", "O", "O", "O", "O", "O", "O", "O", "O", "Sr", "Sr", "Sr", "Sr", "O", "O", "O", "O", "O", "O", "O", "O", "Hf", "Hf", "Hf", "Hf", "Hf", "Hf", "Hf", "Hf", "O", "O", "O", "O", "O", "O", "O", "O", "Sr", "Sr", "Sr", "Sr", "O", "O", "O", "O", "O", "O", "O", "O", "Sr", "Sr", "Sr", "Sr", "Re", "Re", "Re", "Re", "Re", "Re", "Re", "Re", "Re", "Re", "Re", "Re", "Re", "Re", "Re", "Re", "Re", "Re", "Re", "Re", "Re", "Re", "Re", "Re", "Re", "Re", "Re", "Re", "Re", "Re", "Re", "Re", "Re", "Re", "Re", "Re", "Re", "Re", "Re", "Re", "Re", "Re", "Re", "Re", "Re", "Re", "Re", "Re", "Re", "Re", "Re", "Re", "Re", "Re", "Re", "Re", "Re", "Re", "Re", "Re", "Re", "Re", "Re", "Re", "Re", "Re", "Re", "Re", "Re", "Re", "Re", "Re", "Re", "Re", "Re", "Re", "Re", "Re", "Re", "Re", "Re", "Re", "Re", "Re"], "positions_angstrom": [[-6.122, 2.038, 5.5], [-14.279, 2.038, 5.5], [-4.033, 4.129, 5.71], [-12.189, 4.129, 5.71], [-4.033, 8.087, 5.711], [-12.189, 8.087, 5.711], [-1.865, 6.107, 5.634], [-10.022, 6.107, 5.634], [-6.05, 0.064, 5.914], [-14.206, 0.064, 5.914], [-2.015, 8.111, 5.94], [-10.172, 8.111, 5.94], [-2.015, 4.103, 5.939], [-10.172, 4.103, 5.939], [-6.05, 4.012, 5.914], [-14.206, 4.012, 5.914], [-2.011, 2.037, 6.118], [-10.167, 2.037, 6.118], [-8.111, 0.047, 6.132], [-16.268, 0.047, 6.132], [-8.111, 4.029, 6.132], [-16.268, 4.029, 6.132], [-6.13, 6.108, 6.062], [-14.287, 6.108, 6.062], [-4.105, 6.106, 7.646], [-12.262, 6.106, 7.646], [-16.299, 6.106, 7.68], [-8.143, 6.106, 7.68], [-5.843, 3.756, 7.849], [-13.999, 3.756, 7.849], [-5.844, 0.319, 7.849], [-14.0, 0.319, 7.849], [-2.254, 7.852, 7.866], [-10.41, 7.852, 7.866], [-2.255, 4.36, 7.866], [-10.411, 4.36, 7.866], [-8.049, 2.038, 7.774], [-16.205, 2.038, 7.774], [-3.907, 2.037, 7.86], [-12.064, 2.037, 7.86], [-1.764, 2.035, 9.518], [-9.921, 2.035, 9.518], [-8.105, 4.385, 9.659], [-16.262, 4.385, 9.659], [-8.106, 7.824, 9.66], [-16.262, 7.824, 9.66], [-5.722, 6.105, 9.631], [-13.878, 6.105, 9.631], [-1.977, 0.008, 9.923], [-10.134, 0.008, 9.923], [-6.075, 0.005, 9.916], [-14.231, 0.005, 9.916], [-6.074, 4.066, 9.916], [-14.231, 4.066, 9.916], [-1.978, 4.063, 9.923], [-10.134, 4.063, 9.923], [-6.416, 2.035, 10.115], [-14.573, 2.035, 10.115], [-4.029, 0.302, 10.154], [-12.185, 0.302, 10.154], [-4.029, 3.768, 10.154], [-12.185, 3.768, 10.154], [-2.215, 6.104, 10.237], [-10.372, 6.104, 10.237], [0.002, 6.13, 11.809], [-8.214, 6.108, 11.772], [-4.057, 6.139, 11.923], [-12.351, 6.113, 11.77], [-1.838, 3.744, 12.008], [-9.786, 3.786, 11.902], [-1.813, 0.272, 11.968], [-9.802, 0.297, 11.906], [-6.228, 7.842, 12.027], [-14.505, 7.838, 11.903], [-6.164, 4.398, 12.049], [-14.504, 4.396, 11.905], [-3.897, 1.994, 12.021], [-12.061, 2.037, 11.98], [-8.056, 2.04, 12.092], [-16.144, 1.992, 12.068], [-5.734, 2.052, 13.829], [-14.005, 2.047, 13.554], [-3.986, 4.327, 14.216], [-12.144, 4.377, 13.562], [-4.049, 7.874, 14.006], [-12.15, 7.86, 13.562], [-1.678, 6.052, 13.743], [-9.725, 6.12, 13.747], [-6.12, 8.136, 14.05], [-14.148, 8.142, 13.979], [-6.09, 4.105, 14.077], [-14.15, 4.086, 13.976], [-1.93, -0.022, 14.111], [-10.179, -0.017, 13.969], [-1.902, 4.031, 14.018], [-10.172, 4.11, 13.953], [-2.277, 2.019, 14.253], [-10.44, 2.05, 14.112], [-8.094, 0.355, 14.2], [-16.218, 0.278, 14.205], [-8.068, 3.756, 14.199], [-16.218, 3.774, 14.235], [-6.277, 6.127, 14.571], [-14.385, 6.115, 14.28], [-3.998, 6.186, 16.032], [-12.27, 6.065, 15.997], [0.05, 6.202, 15.909], [-8.456, 6.117, 16.025], [-6.076, 3.706, 16.318], [-13.806, 3.813, 15.92], [-6.1, 0.467, 16.291], [-13.882, 0.32, 15.917], [-2.018, 7.648, 16.043], [-10.35, 7.99, 15.956], [-1.784, 4.204, 16.304], [-10.318, 4.261, 15.935], [-8.524, 2.067, 16.018], [-15.763, 2.047, 16.076], [-4.033, 2.003, 15.934], [-12.104, 2.035, 16.072], [-8.226, 10.184, 19.178], [-8.447, 4.702, 19.151], [-10.744, 3.225, 19.082], [-8.478, 7.465, 19.128], [-10.829, 5.94, 19.139], [-13.186, 4.398, 19.074], [-15.689, 3.093, 19.21], [-10.774, 8.664, 19.062], [-13.196, 7.178, 19.09], [-15.499, 5.733, 19.039], [-18.007, 4.047, 18.165], [-20.316, 2.653, 19.058], [-13.263, 9.868, 19.15], [-15.573, 8.443, 19.125], [-17.887, 6.923, 18.975], [-19.972, 5.309, 19.187], [-22.471, 3.736, 18.191], [-17.923, 9.652, 19.147], [-20.304, 8.113, 19.224], [-22.438, 6.193, 19.036], [-22.578, 8.625, 18.174], [-7.712, 3.424, 21.352], [-7.707, 6.115, 21.272], [-10.062, 4.594, 21.301], [-7.735, 8.801, 21.337], [-10.07, 7.307, 21.312], [-12.401, 5.796, 21.254], [-14.702, 4.3, 21.331], [-10.056, 10.021, 21.255], [-12.386, 8.517, 21.248], [-14.74, 6.989, 21.259], [-17.093, 5.368, 21.035], [-19.356, 3.834, 21.262], [-12.375, 3.092, 21.25], [-14.735, 9.698, 21.314], [-17.106, 8.108, 21.261], [-19.358, 6.602, 21.345], [-21.699, 4.924, 21.335], [-17.088, 2.695, 21.369], [-19.434, 9.309, 21.372], [-21.764, 7.666, 21.31], [-21.828, 2.209, 21.079], [-8.521, 10.197, 23.562], [-8.521, 4.771, 23.562], [-10.852, 3.221, 23.562], [-8.521, 7.484, 23.562], [-10.852, 5.934, 23.562], [-13.182, 4.383, 23.562], [-15.512, 2.833, 23.562], [-10.852, 8.647, 23.562], [-13.182, 7.096, 23.562], [-15.512, 5.546, 23.562], [-17.843, 3.996, 23.562], [-20.173, 2.446, 23.562], [-13.182, 9.81, 23.562], [-15.512, 8.259, 23.562], [-17.843, 6.709, 23.562], [-20.173, 5.158, 23.562], [-22.504, 3.608, 23.562], [-17.843, 9.422, 23.562], [-20.173, 7.872, 23.562], [-22.504, 6.321, 23.562], [-22.504, 9.034, 23.562], [-7.745, 3.479, 25.787], [-7.745, 6.192, 25.787], [-10.075, 4.642, 25.787], [-7.745, 8.905, 25.787], [-10.075, 7.355, 25.787], [-12.405, 5.804, 25.787], [-14.736, 4.254, 25.787], [-10.075, 10.068, 25.787], [-12.405, 8.518, 25.787], [-14.736, 6.967, 25.787], [-17.066, 5.417, 25.787], [-19.396, 3.867, 25.787], [-12.405, 3.091, 25.787], [-14.736, 9.68, 25.787], [-17.066, 8.13, 25.787], [-19.396, 6.58, 25.787], [-21.727, 5.029, 25.787], [-17.066, 2.704, 25.787], [-19.396, 9.293, 25.787], [-21.727, 7.742, 25.787], [-21.727, 2.316, 25.787]]}, "structure_relaxed_by_DFT": {"cell_angstrom": [[0.0, 8.139, 0.0], [-16.313, 0.0, 0.0], [0.0, 0.0, 31.287]], "elements": ["O", "O", "O", "O", "O", "O", "O", "O", "Hf", "Hf", "Hf", "Hf", "Hf", "Hf", "Hf", "Hf", "O", "O", "O", "O", "O", "O", "O", "O", "Sr", "Sr", "Sr", "Sr", "O", "O", "O", "O", "O", "O", "O", "O", "Sr", "Sr", "Sr", "Sr", "O", "O", "O", "O", "O", "O", "O", "O", "Hf", "Hf", "Hf", "Hf", "Hf", "Hf", "Hf", "Hf", "O", "O", "O", "O", "O", "O", "O", "O", "Sr", "Sr", "Sr", "Sr", "O", "O", "O", "O", "O", "O", "O", "O", "Sr", "Sr", "Sr", "Sr", "O", "O", "O", "O", "O", "O", "O", "O", "Hf", "Hf", "Hf", "Hf", "Hf", "Hf", "Hf", "Hf", "O", "O", "O", "O", "O", "O", "O", "O", "Sr", "Sr", "Sr", "Sr", "O", "O", "O", "O", "O", "O", "O", "O", "Sr", "Sr", "Sr", "Sr", "Re", "Re", "Re", "Re", "Re", "Re", "Re", "Re", "Re", "Re", "Re", "Re", "Re", "Re", "Re", "Re", "Re", "Re", "Re", "Re", "Re", "Re", "Re", "Re", "Re", "Re", "Re", "Re", "Re", "Re", "Re", "Re", "Re", "Re", "Re", "Re", "Re", "Re", "Re", "Re", "Re", "Re", "Re", "Re", "Re", "Re", "Re", "Re", "Re", "Re", "Re", "Re", "Re", "Re", "Re", "Re", "Re", "Re", "Re", "Re", "Re", "Re", "Re", "Re", "Re", "Re", "Re", "Re", "Re", "Re", "Re", "Re", "Re", "Re", "Re", "Re", "Re", "Re", "Re", "Re", "Re", "Re", "Re", "Re"], "positions_angstrom": [[-6.122, 2.038, 5.5], [-14.279, 2.038, 5.5], [-4.033, 4.129, 5.71], [-12.189, 4.129, 5.71], [-4.033, 8.087, 5.711], [-12.189, 8.087, 5.711], [-1.865, 6.107, 5.634], [-10.022, 6.107, 5.634], [-6.05, 0.064, 5.914], [-14.206, 0.064, 5.914], [-2.015, 8.111, 5.94], [-10.172, 8.111, 5.94], [-2.015, 4.103, 5.939], [-10.172, 4.103, 5.939], [-6.05, 4.012, 5.914], [-14.206, 4.012, 5.914], [-2.011, 2.037, 6.118], [-10.167, 2.037, 6.118], [-8.111, 0.047, 6.132], [-16.268, 0.047, 6.132], [-8.111, 4.029, 6.132], [-16.268, 4.029, 6.132], [-6.13, 6.108, 6.062], [-14.287, 6.108, 6.062], [-4.105, 6.106, 7.646], [-12.262, 6.106, 7.646], [-16.299, 6.106, 7.68], [-8.143, 6.106, 7.68], [-5.843, 3.756, 7.849], [-13.999, 3.756, 7.849], [-5.844, 0.319, 7.849], [-14.0, 0.319, 7.849], [-2.254, 7.852, 7.866], [-10.41, 7.852, 7.866], [-2.255, 4.36, 7.866], [-10.411, 4.36, 7.866], [-8.049, 2.038, 7.774], [-16.205, 2.038, 7.774], [-3.907, 2.037, 7.86], [-12.064, 2.037, 7.86], [-1.764, 2.035, 9.518], [-9.921, 2.035, 9.518], [-8.105, 4.385, 9.659], [-16.262, 4.385, 9.659], [-8.106, 7.824, 9.66], [-16.262, 7.824, 9.66], [-5.722, 6.105, 9.631], [-13.878, 6.105, 9.631], [-1.977, 0.008, 9.923], [-10.134, 0.008, 9.923], [-6.075, 0.005, 9.916], [-14.231, 0.005, 9.916], [-6.074, 4.066, 9.916], [-14.231, 4.066, 9.916], [-1.978, 4.063, 9.923], [-10.134, 4.063, 9.923], [-6.416, 2.035, 10.115], [-14.573, 2.035, 10.115], [-4.029, 0.302, 10.154], [-12.185, 0.302, 10.154], [-4.029, 3.768, 10.154], [-12.185, 3.768, 10.154], [-2.215, 6.104, 10.237], [-10.372, 6.104, 10.237], [-0.002, 6.129, 11.804], [-8.205, 6.105, 11.758], [-4.069, 6.143, 11.902], [-12.35, 6.116, 11.767], [-1.841, 3.76, 11.999], [-9.812, 3.766, 11.898], [-1.813, 0.284, 11.955], [-9.822, 0.318, 11.902], [-6.247, 7.843, 12.012], [-14.503, 7.834, 11.9], [-6.158, 4.41, 12.036], [-14.504, 4.393, 11.9], [-3.908, 2.002, 12.006], [-12.055, 2.039, 11.972], [-8.054, 2.041, 12.076], [-16.152, 2.003, 12.054], [-5.754, 2.059, 13.812], [-13.995, 2.043, 13.562], [-3.992, 4.319, 14.248], [-12.156, 4.392, 13.567], [-4.057, 7.89, 13.956], [-12.163, 7.855, 13.584], [-1.694, 6.065, 13.745], [-9.744, 6.122, 13.692], [-6.122, 8.141, 14.03], [-14.163, 8.144, 13.964], [-6.098, 4.116, 14.068], [-14.16, 4.086, 13.97], [-1.947, 0.003, 14.076], [-10.182, -0.017, 13.954], [-1.902, 4.047, 14.0], [-10.182, 4.117, 13.937], [-2.283, 2.038, 14.217], [-10.445, 2.052, 14.121], [-8.1, 0.348, 14.186], [-16.231, 0.292, 14.169], [-8.078, 3.778, 14.148], [-16.227, 3.767, 14.195], [-6.278, 6.136, 14.552], [-14.421, 6.114, 14.254], [-3.984, 6.215, 15.999], [-12.269, 6.076, 15.935], [0.035, 6.264, 15.882], [-8.466, 6.121, 15.968], [-6.16, 3.684, 16.278], [-13.823, 3.784, 15.905], [-6.079, 0.479, 16.272], [-13.942, 0.305, 15.924], [-2.049, 7.708, 16.009], [-10.355, 7.932, 15.934], [-1.74, 4.214, 16.323], [-10.305, 4.314, 15.92], [-8.472, 2.091, 15.953], [-15.811, 2.045, 16.016], [-4.043, 2.054, 15.873], [-12.127, 2.013, 16.018], [-8.163, 10.198, 19.141], [-8.465, 4.714, 19.137], [-10.746, 3.177, 19.062], [-8.481, 7.45, 19.107], [-10.826, 5.907, 19.095], [-13.226, 4.377, 19.065], [-15.617, 2.949, 19.15], [-10.771, 8.632, 19.011], [-13.217, 7.117, 19.073], [-15.616, 5.597, 19.04], [-17.962, 4.085, 18.178], [-20.354, 2.633, 19.002], [-13.218, 9.817, 19.122], [-15.592, 8.319, 19.1], [-17.913, 6.873, 18.987], [-20.021, 5.267, 19.142], [-22.455, 3.692, 18.167], [-17.945, 9.64, 19.119], [-20.282, 8.084, 19.214], [-22.458, 6.208, 19.026], [-22.546, 8.668, 18.151], [-7.714, 3.4, 21.282], [-7.735, 6.079, 21.236], [-10.07, 4.574, 21.212], [-7.748, 8.776, 21.249], [-10.095, 7.286, 21.216], [-12.416, 5.776, 21.17], [-14.726, 4.262, 21.235], [-10.054, 10.001, 21.186], [-12.401, 8.495, 21.173], [-14.759, 6.959, 21.202], [-17.1, 5.398, 21.119], [-19.361, 3.802, 21.202], [-12.391, 3.068, 21.173], [-14.763, 9.674, 21.23], [-17.109, 8.126, 21.194], [-19.412, 6.556, 21.274], [-21.698, 4.89, 21.264], [-17.097, 2.721, 21.245], [-19.467, 9.285, 21.323], [-21.795, 7.631, 21.239], [-21.845, 2.179, 21.033], [-8.53, 10.194, 23.529], [-8.53, 4.768, 23.529], [-10.86, 3.218, 23.529], [-8.53, 7.481, 23.529], [-10.86, 5.931, 23.529], [-13.191, 4.381, 23.529], [-15.521, 2.83, 23.529], [-10.86, 8.644, 23.529], [-13.191, 7.094, 23.529], [-15.521, 5.543, 23.529], [-17.852, 3.993, 23.529], [-20.182, 2.443, 23.529], [-13.191, 9.807, 23.529], [-15.521, 8.256, 23.529], [-17.852, 6.706, 23.529], [-20.182, 5.156, 23.529], [-22.512, 3.605, 23.529], [-17.852, 9.419, 23.529], [-20.182, 7.869, 23.529], [-22.512, 6.318, 23.529], [-22.512, 9.032, 23.529], [-7.753, 3.476, 25.754], [-7.753, 6.189, 25.754], [-10.084, 4.639, 25.754], [-7.753, 8.902, 25.754], [-10.084, 7.352, 25.754], [-12.414, 5.802, 25.754], [-14.744, 4.251, 25.754], [-10.084, 10.065, 25.754], [-12.414, 8.515, 25.754], [-14.744, 6.964, 25.754], [-17.075, 5.414, 25.754], [-19.405, 3.864, 25.754], [-12.414, 3.089, 25.754], [-14.744, 9.678, 25.754], [-17.075, 8.127, 25.754], [-19.405, 6.577, 25.754], [-21.736, 5.026, 25.754], [-17.075, 2.701, 25.754], [-19.405, 9.29, 25.754], [-21.736, 7.74, 25.754], [-21.736, 2.313, 25.754]]}, "notes_on_the_results": {"warnings": ["The ceramic's top, from which the height is taken, is at its highest O, and 0.30 Å above the bare face's. Of the atoms in its outer 1 Å, 3 of 8 O have risen by 0.25 to 0.32 Å, 3 of 8 Sr have risen by 0.13 to 0.19 Å and 2 of 8 O have sunk by 0.10 to 0.12 Å. The rest have kept their heights within 0.1 Å."]}, "run_times": ["search of a film's placings with PET-MAD (204 atoms): 203 s on 16 vCPUs (AMD EPYC).", "r²SCAN+rVV10 relaxation of a slab, 5 runs (84 to 204 atoms): 81 to 3,948 s each on 16 vCPUs (AMD EPYC, Intel Xeon).", "r²SCAN+rVV10 levels of a slab (204 atoms): 349 s on 16 vCPUs (AMD EPYC)."]}